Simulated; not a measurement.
{"film": "amorphous InGaZnO₄ (cooled at 3 K/ps)", "defect": "one added H", "method": "Plane-wave PAW DFT in VASP 6.6.1, with the potentials In_d, Ga_d_GW, Zn, O and H, at 450 eV, in a periodic amorphous cell of about 72 metal atoms, made self-consistent at the one k-point (¼, ¼, ¼). Each run begins with a rough one in PBEsol, which in a charged cell gives a BRMIX warning, as it starts from neutral atoms. Every run is a single point at a structure that r²SCAN relaxed in our DFT code, in a cell that a learned potential had quenched. A defect's structure is a minimum from a search about one site. It needn't be the lowest there, nor its charge the stable one. The cell has one defect for about 100 O, and a uniform background cancels any charge. Its O are matched to the perfect film's by the least movement, which also names any vacant site, and a distance from the defect is from the nearest of that site and its H. The O K edge is the absorption of X-rays by one O's 1s electron, in the dipole approximation, as the mean of three polarisations. The cell is made self-consistent, without spin, with a whole 1s electron or half of one taken from that O and from the cell, in the meta-GGA r²SCAN or LAK. With that density held, the empty levels are found at four special k-points. A line's energy is its level, plus the cost in total energy of the whole hole in the same functional, plus one constant for each method, which puts crystalline ZnO's highest peak at 537.6 eV, the median of seven published spectra, which span 1.1 eV. Lines are Gaussians, 1 eV wide at half height, and there are no vibrations or excitations of a second electron. Everything is for 528 to 548 eV. The edge is where the cross-section first reaches 0.25 Mb, the mean energy is weighted by it, and a peak is a maximum that stands out by 3% of the highest. An initial-state shift is the depth of r²SCAN's 1s level with no hole, less the mean in the perfect cell. For that, the levels of the half of the atoms that lie furthest from the defect are aligned with the perfect cell's. The O is the hydroxyl's, or at a vacancy the one within 4 Å whose level the vacancy changes most, up or down. It's compared with the O at the same site of the perfect film. A film's spectrum would be the mean over all its O. The initial-state shifts aren't corrected for the charged defect's periodic images or background. In, Ga and Zn count as bonded to O within 2.65, 2.35 and 2.5 Å, and to H within 2.45, 2.2 and 2.25, and H to O within 1.3.", "film's_making": "The film is modelled by 8 cubic, periodic and stoichiometric cells of 168 atoms, with no surface and no hydrogen of their own. A learned potential cooled each from a melt, at 3 K/ps from 1,900 to 700 K, at no pressure. r²SCAN relaxed the cells to zero pressure, though a cube keeps a shear stress of about 1 GPa, and aged them: it put a vacancy (neutral, and +2) or a proton at each O, or a hydride beside each metal atom, relaxed, undid that and relaxed again, and kept any form that was over 0.04 eV lower with no O–O or metal–metal bond. A wider search can still find lower ones. A sputtered or ALD film isn't made so, and its structure may differ.", "known_errors": "At three sites in r²SCAN with a whole hole, a 3×3×3 mesh in place of the four k-points changed the cross-section by 1% on average, and moved the edge and peaks by at most 0.1 eV, though a faint peak can come or go. No larger cell was tried, and no second code has repeated a spectrum.", "lab_check": "Six measured peaks of crystalline β-Ga₂O₃, In₂O₃ and Mg(OH)₂ were compared with our nearest ones. On the scale that we had fixed beforehand, from the highest peaks of ZnO and MgO, r²SCAN's with a whole hole were 1.0 eV off on average, or 30% of the peaks' spacing, which misses our bar of 15%. That matched different peaks of MgO, so after seeing the spectra we set the scale here on ZnO alone. On it the miss is 0.5 eV (15%) with a whole hole in either functional, which is no fresh test. Half a hole does as well on the oxides, but gives no separate first peak in the hydroxide. The heights weren't checked, and we found no measured spectrum of a film like these or of a defect.", "series": "O K edges: added H atoms in amorphous InGaZnO₄ (cooled at 3 K/ps)", "cell": {"name": "cell 4, site 98", "atoms_with_no_defect": "In24 Ga24 Zn24 O96", "side_Å": 12.76, "film's_density_g/cm³": 5.88}, "charge": "+1", "hydrogen_is": "a hydroxyl", "atoms_within_4_Å_of_the_defect_or_described_below,_by_their_numbers_in_this_cell,_xyz_in_Å": "H 168: 0.00 0.00 0.00; O 94: 0.25 0.56 0.76; O 82: -1.25 -0.86 -0.99; Ga 42: -1.63 0.88 -1.73; Ga 31: -2.39 -0.74 0.45; In 1: 2.34 0.75 1.06; In 7: -1.06 2.22 1.10; O 95: -2.54 1.04 -0.04; O 80: 0.37 -2.75 0.75; O 98: -1.82 -0.77 2.17; In 5: 0.04 -1.43 2.59; O 107: -0.78 2.60 -1.24; O 164: 2.73 -1.23 -0.22; In 8: -0.37 -2.71 -1.50; O 141: 1.17 -1.59 -2.48; O 159: 2.24 2.22 -0.65; O 106: 1.88 -0.52 2.66; O 109: -0.34 0.88 -3.19; In 9: 1.08 2.19 -2.41; Ga 41: 2.19 -2.85 0.50; Ga 28: 2.99 -1.26 -2.08; O 162: -0.63 1.88 3.42", "O": "atom 94", "is": "a hydroxyl's O", "neighbours_(and_how_many_O_each_metal_has)": "In at 2.12 Å (6 O), In at 2.14 Å (6 O); H at 0.980 Å", "from_the_defect_Å": 0.98, "in_the_perfect_film": "In at 2.05 Å (6 O), In at 2.06 Å (6 O), In at 2.34 Å (6 O)", "moved_from_there_Å": 0.16, "initial-state_shift_in_r²SCAN_eV": 0.7, "of_which_the_change_from_the_perfect_film_eV": 1.42, "absorption_in_the_perfect_film": {"cross-section_in_Mb_at_every_0.5_eV_from_528_eV": {"r²SCAN, whole hole": "0.00 0.00 0.00 0.01 0.04 0.09 0.18 0.36 0.68 1.00 1.07 0.86 0.61 0.50 0.47 0.54 0.68 0.75 0.72 0.68 0.66 0.66 0.65 0.59 0.46 0.38 0.37 0.41 0.41 0.39 0.39 0.38 0.33 0.31 0.33 0.33 0.33 0.33 0.33 0.32 0.33", "r²SCAN, half a hole": "0.00 0.00 0.01 0.03 0.07 0.13 0.22 0.38 0.67 1.01 1.15 0.98 0.76 0.61 0.56 0.66 0.77 0.81 0.85 0.84 0.82 0.84 0.84 0.72 0.56 0.50 0.51 0.52 0.50 0.50 0.48 0.43 0.37 0.37 0.37 0.37 0.39 0.38 0.35 0.35 0.36", "LAK, whole hole": "0.00 0.00 0.00 0.01 0.04 0.10 0.19 0.36 0.68 0.98 1.05 0.86 0.61 0.49 0.46 0.53 0.68 0.74 0.68 0.65 0.64 0.63 0.62 0.56 0.45 0.37 0.36 0.39 0.41 0.39 0.39 0.37 0.33 0.31 0.32 0.32 0.32 0.33 0.32 0.32 0.32"}, "peaks_in_eV_(and_Mb)": {"r²SCAN, whole hole": "532.8 (1.08), 536.5 (0.75), 541.8 (0.42)", "r²SCAN, half a hole": "532.9 (1.16), 537.1 (0.86)", "LAK, whole hole": "532.8 (1.06), 536.4 (0.74), 541.9 (0.41)"}, "edge_eV": {"r²SCAN, whole hole": 531.23, "r²SCAN, half a hole": 531.14, "LAK, whole hole": 531.23}, "mean_energy_eV": {"r²SCAN, whole hole": 538.1, "r²SCAN, half a hole": 538.18, "LAK, whole hole": 538.07}}, "absorption_with_the_defect": {"cross-section_in_Mb_at_every_0.5_eV_from_528_eV": {"r²SCAN, whole hole": "0.00 0.00 0.00 0.00 0.00 0.00 0.00 0.00 0.01 0.03 0.09 0.21 0.47 0.76 0.97 1.06 0.97 0.83 0.75 0.80 1.04 1.11 1.05 1.04 0.91 0.75 0.68 0.65 0.57 0.48 0.47 0.45 0.39 0.36 0.38 0.38 0.33 0.30 0.30 0.28 0.27", "r²SCAN, half a hole": "0.00 0.00 0.00 0.00 0.00 0.00 0.00 0.01 0.03 0.06 0.12 0.23 0.42 0.66 0.81 0.76 0.70 0.68 0.62 0.66 0.85 1.01 1.10 1.21 1.25 1.12 1.03 0.96 0.80 0.74 0.72 0.60 0.52 0.52 0.53 0.47 0.43 0.40 0.36 0.33 0.31", "LAK, whole hole": "0.00 0.00 0.00 0.00 0.00 0.00 0.00 0.00 0.01 0.03 0.08 0.18 0.40 0.70 0.98 1.15 1.06 0.87 0.74 0.75 0.98 1.09 0.99 0.97 0.89 0.75 0.67 0.63 0.58 0.50 0.46 0.45 0.40 0.36 0.36 0.37 0.33 0.29 0.29 0.28 0.26"}, "peaks_in_eV_(and_Mb)": {"r²SCAN, whole hole": "535.4 (1.06), 538.3 (1.12)", "r²SCAN, half a hole": "535.1 (0.81), 539.8 (1.26)", "LAK, whole hole": "535.5 (1.15), 538.4 (1.09)"}, "edge_eV": {"r²SCAN, whole hole": 533.59, "r²SCAN, half a hole": 533.58, "LAK, whole hole": 533.71}, "mean_energy_eV": {"r²SCAN, whole hole": 539.4, "r²SCAN, half a hole": 540.08, "LAK, whole hole": 539.41}}, "change_from_the_perfect_film_eV": {"edge": {"r²SCAN, whole hole": 2.36, "r²SCAN, half a hole": 2.44, "LAK, whole hole": 2.48}, "mean energy": {"r²SCAN, whole hole": 1.3, "r²SCAN, half a hole": 1.9, "LAK, whole hole": 1.34}}, "run_times": ["r²SCAN ground state, with core levels and field gradients, in VASP, 2 runs (168 to 169 atoms): 598 to 926 s each on 16 vCPUs (AMD EPYC).", "r²SCAN single point with a core hole, and its absorption at that density, in VASP, 2 runs (168 to 169 atoms): 1,470 to 1,526 s each on 16 vCPUs (AMD EPYC).", "r²SCAN single point with half a core hole, and its absorption at that density, in VASP, 2 runs (168 to 169 atoms): 2,031 to 2,170 s each on 16 vCPUs (AMD EPYC).", "LAK single point with a core hole, and its absorption at that density, in VASP, 2 runs (168 to 169 atoms): 2,034 to 2,301 s each on 16 vCPUs (AMD EPYC, Intel Xeon).", "LAK ground state, with core levels and field gradients, in VASP, 2 runs (168 to 169 atoms): 609 to 747 s each on 16 vCPUs (AMD EPYC, Intel Xeon)."]}